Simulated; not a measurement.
{"formula": "InAsSe3", "space_group": "C2/m", "property": "point defect", "of": {"defect": "Ni on As's site"}, "method": {"name": "r²SCAN+rVV10 supercell at one k-point, searched from several starting structures in PBEsol, corrected for its size, and set against HSE06's band edges", "program": "VASP 6.6.1, with our DFT code for the band edges and the permittivity, and pydefect 0.10.1 for the correction", "known_error": "Twenty-nine levels of Ti to Cu, nearly all in tetrahedral semiconductors, were 0.2 eV from measured ones on average, but both in gaps of over 3.5 eV were 0.8 too high; formation energies were 0.5 eV off for Schottky and Frenkel pairs, nearly all in halides, and a like calculation of neutral oxygen vacancies was 0.8 eV off."}, "caution": "Some of these results are doubtful; see the notes after them.", "structure": {"cell": {"a": 16.908, "b": 3.679, "c": 10.614, "beta": 117.26}, "sites": [["In", "4i", 0.1568, 0, 0.3894], ["As", "4i", 0.441, 0, 0.2337], ["Se", "4i", 0.1451, 0, 0.9233], ["Se", "4i", 0.3182, 0, 0.4097], ["Se", "4i", 0.4313, 0, 0.8148]], "relaxed_in": "r²SCAN+rVV10", "starting_structure": "a calculated one from the Alexandria database"}, "values": {"host_band_gap_eV": 0.88, "stable_charges": [3, 1, 0, -1], "further_charges_may_be_stable": true, "transition_levels": [{"charges": "+3/+1", "above_valence_band_eV": 0.02, "below_conduction_band_eV": 0.86}, {"charges": "+1/0", "above_valence_band_eV": 0.07, "below_conduction_band_eV": 0.8}, {"charges": "0/-1", "above_valence_band_eV": 0.22, "below_conduction_band_eV": 0.66}], "formation_energy_with_fermi_level_at_valence_band_top_eV": {"+3": 1.27, "+2": 1.37, "+1": 1.31, "0": 1.38, "-1": 1.6, "-2": 2.92}, "formation_energy_with_fermi_level_in_mid_gap_eV": 1.16, "growth_for_these_energies": {"favours_the_defect": "most", "chemical_potentials_from_elements_at_0_K_eV": {"Ni": -0.75, "As": -0.13}, "in_equilibrium_with": ["the phases into which the crystal would decompose, in its place", "solid As₂Se₃ from the Materials Project", "solid NiSe₂ from the Materials Project", "solid NiAsSe from the Materials Project"]}, "unpaired_electrons": {"+3": 0, "+1": null, "0": null, "-1": 2}, "capture_of_a_carrier": {"charge_before": 0, "captures": "electron", "zero_phonon_line_eV": 0.66, "relaxation_energy_eV": 0.34, "mean_phonon_energy_meV": 18, "huang_rhys_factor": 19.0, "classical_barrier_to_nonradiative_capture_eV": 0.07, "emission_peak_if_radiative_eV": null, "emission_width_at_300_K_eV": null}}, "ground_state": {"method": "r²SCAN+rVV10", "program": "our DFT code", "energy_above_hull_meV_per_atom": 102, "magnetic_order": "none"}, "notes_on_the_results": {"notes": ["Charges from +3 to −3 were calculated, in a supercell of 50 atoms whose images lie 10.6 Å apart. There, at one mean-value k-point, away from Γ, VASP relaxed 40 defect structures with PBEsol, and then, with r²SCAN+rVV10, the best at each charge that the defect held. A relaxation stops, often at its first step in the second functional, once it is predicted to gain under 4 meV more in the first or 8 meV in the second, and that gain is counted. One that runs out of steps may have up to 50 meV left. The size correction (after Kumagai and Oba) uses a static permittivity of 5.8 to 12.4 by axis, from our DFT code's perturbation theory with r²SCAN. That functional gives this crystal a direct gap of only 0.45 eV, so the permittivity is a rough one, from a coarse k-mesh that avoids the points of high symmetry.", "Aligned by the mean electrostatic potential, HSE06's valence-band top lies 0.20 eV below r²SCAN+rVV10's, and its conduction-band bottom 0.29 eV above r²SCAN+rVV10's, whose gap is 0.39 eV with the supercell's settings. Unless it is said below, a deep level stays put while those edges move, so its depth changes by that edge's shift.", "The level (+3/+1) takes more than one electron at once, but there the charge +2 lies 0.08 eV higher, so near that a negative U isn't shown.", "At a charge of −1, with two unpaired electrons and 76% of the atoms' spin on one Ni, it has 4 Se at 2.38 to 2.50 Å, where As had 3 Se at 2.45 Å, and lies 1.0 Å off the site, and one Se atom has moved 1.3 Å towards the defect's site. At a charge of 0, with one unpaired electron and 74% of the atoms' spin on one Ni, it has 4 Se at 2.31 to 2.42 Å, where As had 3 Se at 2.45 Å, and lies 0.9 Å off the site, and one Se atom has moved 1.1 Å towards the defect's site. At a charge of +1, with two unpaired electrons and 70% of the atoms' spin on one Ni, it has 4 Se at 2.27 to 2.50 Å, where As had 3 Se at 2.45 Å, and lies 1.3 Å off the site, and one Se atom has moved 1.5 Å towards the defect's site, and two Se have formed a bond of 2.38 Å. At a charge of +3, it has 4 Se at 2.23 to 2.33 Å, where As had 3 Se at 2.45 Å, and lies 1.4 Å off the site, and 2 Se atoms have moved 1.7 to 2.2 Å off their sites, and two Se have formed a bond of 2.33 Å.", "These energies put the crystal 102 meV per atom above its competing phases of other formulas, so it is taken as level with them, which narrows the chemical potentials' range or fixes them.", "At a charge of 0 the defect can capture an electron from the conduction-band bottom, which frees 0.66 eV. The atoms then move, by 5.8 amu^½ Å in mass-weighted distance, and give 0.34 eV to phonons, so the emission peaks at 0.32 eV. Of that relaxation, 0.08 eV is the correction for the cell's size, mostly for the ions' polarisation beyond it. The motion and its forces are only those within the cell. By the forces that set off that motion, the phonons' mean energy is 18 meV, and so the Huang–Rhys factor is 19. That makes the band 0.18 eV wide at half its height in the cold, and 0.32 eV at 300 K. The two states' parabolas cross 0.07 eV up, which is the classical barrier to capture without light. Any error in HSE06's gap passes into these energies. Stiff modes rule the phonons' mean energy, so the Huang–Rhys factor is a lower bound. This isn't the light of a transition within Ni's own d or f shells, which wasn't calculated. By these energies so much of what the capture frees goes to phonons that it would hardly give light, so its peak and width are only for information. In our tests in GaN, this method's emission peaks were 0.15 to 0.9 eV too low.", "Where Ni has a partly filled d or f shell, its levels are less sure, since r²SCAN misplaces such a shell. The spin isn't settled, since with no unpaired electrons the charge of +1 lies only about 0.02 eV higher than with two; and with three unpaired electrons the charge of 0 lies only about 0.01 eV higher than with one. That near the valence-band top, and at so high a charge, (+3/+1) may not lie in the gap at all, given the error of the correction for the cell's size.", "With the Fermi level at the valence-band top, the formation energy is 4.62 eV at a charge of −3. By these runs that charge is never stable, and in a larger cell the defect may not keep it.", "No growth is in equilibrium with so unstable a crystal. Its own atoms' chemical potentials are on average 0.10 eV higher than those that are used, and one element's may be many times that, which would shift the formation energies, but not the levels.", "The level (+3/+1) lies inside r²SCAN's own valence band, and would leave the gap if it moved with that edge to HSE06's. The level (+1/0) lies inside r²SCAN's own valence band, and would leave the gap if it moved with that edge to HSE06's. The charge 0 is stable by only 0.07 eV, which is within this method's error, so it may not be stable at all. Only the nearest neighbours are listed, so longer bonds may be left out.", "The remaining notes are on the crystal's structure and ground state.", "In r²SCAN+rVV10, a gap as narrow as this crystal's is often half the real one, or less."]}, "run_times": {"this_property": ["Our DFT code, r²SCAN single point, 2 runs (10 atoms): 11 s (36 k-points) and 21 s (144 k-points) on 4 vCPUs (AMD EPYC).", "Our DFT code, r²SCAN single point with band energies, 2 runs (10 atoms, 81 k-points): 9 s (bands at 52 k-points) and 15 s (bands at 132 k-points) on 16 vCPUs (AMD EPYC).", "Our DFT code, r²SCAN single point with band energies, 3 runs (10 atoms, 81 k-points, bands at 10 k-points): 13 to 17 s each on 4 vCPUs (AMD EPYC), summing to 44 s.", "Our DFT code, HSE06 single point with band energies (10 atoms, 81 k-points, bands at 8 k-points): 4.2 min on 16 vCPUs (AMD EPYC).", "Our DFT code, r²SCAN single point with band energies (10 atoms, 81 k-points, bands at 4 k-points): 19 s on 4 vCPUs (Intel Xeon).", "Our DFT code, r²SCAN DFPT permittivity and Born charges with their ground state (10 atoms, 36 k-points): 2.7 min on 16 vCPUs (AMD EPYC).", "Our DFT code, r²SCAN DFPT Γ-point phonons with their ground state (10 atoms, 36 k-points): 16 min on 16 vCPUs (Intel Xeon).", "pydefect, finite-size charge corrections, 50 runs: 2 to 3 s each on 4 vCPUs, summing to 2.2 min.", "Its runs, timed or not, include those on the perfect crystal, and any on an element, but not those behind its hull of competing phases."]}}